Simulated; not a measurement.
{"reaction": "HfCl → Hf + Cl", "what": "Loss of Cl from hafnium monochloride as a radical, in the gas", "about": "Each species is calculated as one uncharged molecule in vacuum, in its lowest form found, whatever its form in a real solid, liquid or vapour. Molecules are chosen to fill series, and some have never been made.", "series": ["Loss of Cl from MCl as a radical, in the gas", "Loss of X from HfX as a radical, in the gas", "Loss of Cl from HfClₙ as a radical, in the gas"], "method": {"program": "The DFT code, in Gaussian basis sets, with all electrons and scalar relativity (X2C).", "structures": "Shapes, conformers and spins were searched with the learned potential OrbMol-v2. The lowest few of each spin were then relaxed in PBE0-D3(BJ), which also gave the harmonic vibrations. That used x2c-TZVPPall on C and H, and the energies' basis on other atoms.", "energies": "Single points on those structures, each with a search for lower electronic states, in x2c-TZVPPall (quadruple zeta from K on) with added diffuse functions, and with no counterpoise correction. Open shells are unrestricted, and so is a singlet where that lowers it. Each species has the spin that is lowest in ωB97M-V, which is the main method. ωB97M(2) is a double hybrid. Its second-order term can fail badly for a partly filled d shell, above all in the first row.", "CCSD(T)": "On restricted Hartree–Fock orbitals, in x2c-TZVPPall, plus MP2's change on going to x2c-QZVPPall with added diffuse functions. Hf to Hg instead have cc-pwCVTZ-PP and cc-pwCVQZ-PP, with core potentials. The valence is correlated, with any shells just under it, and the rest is frozen. It isn't extrapolated to a complete basis.", "thermal_terms": "An ideal gas at 1 bar, of rigid rotors with PBE0-D3(BJ)'s unscaled harmonic vibrations. The entropy of modes under about 100 cm⁻¹ is damped by Grimme's formula. Only one conformer counts, so entropies and free energies of floppy molecules are rough. All the methods share these terms, and the spin–orbit shift.", "charges_and_bond_orders": "Intrinsic charges and spin populations come from the DFT code's own form of intrinsic atomic orbitals, and bond orders are Wiberg–Mayer indices in similar orbitals.", "spin_orbit_coupling": "Only degenerate radicals' first-order lowering is counted, from their PBE0 orbitals, or for a free atom from the DFT code's built-in PBE atom."}, "check_against_measurements": "This reaction counts as unchecked, as the check had too few cases like it. On 30 measured transition metals' bond enthalpies (nearly all to F, Cl or methyl, and none of them to Zr or Hf), ωB97M-V is off by a mean of 18 kJ/mol (4.8%), and passes the marks that were set beforehand.", "check_of_the_search": "Of 139 random reactions that were searched again, with 2.5 times the effort and other random starts, 0 of 263 species and 2 of 32 saddles came out over 4 kJ/mol lower. The largest fall in a barrier was 41 kJ/mol (13%). The reaction enthalpies moved by a mean of 0.1 kJ/mol (0.04%). That leaves out 1 whose repeat hadn't ended.", "doubts": ["HfCl has a degenerate ground state, whose spin–orbit lowering (about 17 kJ/mol to first order) is treated only roughly, and may be missed in part or wholly. Every method shares that error.", "Hf has a degenerate ground state, whose spin–orbit lowering (about 37 kJ/mol to first order) is treated only roughly, and may be missed in part or wholly. Every method shares that error.", "Some of these results are doubtful; see the notes after them."], "products_less_reactants": {"enthalpy_at_298_K_kJ_per_mol": {"ωB97M-V": 470.3, "PBE0-D3(BJ)": 468.2, "r²SCAN-D4": 475.3, "ωB97M(2)": 472.8, "CCSD(T)": 472.5}, "agreement": "The 5 values agree on its sign. They span 7 kJ/mol, or 2% of ωB97M-V's.", "its_parts_kJ_per_mol": {"ωB97M-V electronic energy": 492.5, "spin–orbit shift": -22.9, "PBE0-D3(BJ) zero-point energy": -2.3, "heating to 298 K": 2.9}, "PBE0-D3(BJ)_entropy_at_298_K_J_per_mol_K": 95, "ωB97M-V_Gibbs_energy_at_1_bar_kJ_per_mol": {"298 K": 442, "500 K": 422, "700 K": 402}, "D3(BJ)_dispersion's_part_of_PBE0's_value_kJ_per_mol": 3.6}, "the_broken_bond_in_PBE0-D3(BJ)": {"ligand": "Cl", "distances_Å": {"Hf–Cl": 2.286}, "bond_order": 1.22, "relaxed_force_constant_N_per_m": 249, "ligand's_intrinsic_charge_e": -0.31, "ligand's_Bader_charge_e": -0.64, "electronic_energy_to_part_the_unrelaxed_fragments_kJ_per_mol": 489, "their_relaxation_afterwards_kJ_per_mol": {"the rest": 0, "the ligand": 0}}, "ceilings_on_the_rate": {"method": "A rough ceiling, as no path was searched: the equilibrium constant, times the rate at which the two products would rejoin if every collision of hard spheres 5 Å across did so, and at most kT/h. A barrier to rejoining, a change of spin or the need to line up makes the real rate lower, perhaps by powers of ten. It's the forward rate alone, in the high-pressure limit, so a small molecule at a reactor's pressure can be far slower, and a surface far faster. The rates aren't checked against measurements, and an error of 10 kJ/mol changes one 8-fold at 300 °C. The methods share their entropies, whose error can be tenfold too, and isn't in the spread.", "200 °C": {"log10_of_the_rate_per_s": {"ωB97M-V": -37.1, "PBE0-D3(BJ)": -36.8, "r²SCAN-D4": -37.6, "ωB97M(2)": -37.4, "CCSD(T)": -37.3}, "spread_across_methods_in_powers_of_ten": 0.8, "in_ωB97M-V": {"set_by": "the products' parting", "ΔH_kJ_per_mol": 472, "log10_of_the_prefactor_of_exp(−ΔH/RT)_per_s": 15.0}}, "300 °C": {"log10_of_the_rate_per_s": {"ωB97M-V": -28.0, "PBE0-D3(BJ)": -27.8, "r²SCAN-D4": -28.5, "ωB97M(2)": -28.3, "CCSD(T)": -28.2}, "spread_across_methods_in_powers_of_ten": 0.6, "in_ωB97M-V": {"set_by": "the products' parting", "ΔH_kJ_per_mol": 472, "log10_of_the_prefactor_of_exp(−ΔH/RT)_per_s": 15.0}}, "400 °C": {"log10_of_the_rate_per_s": {"ωB97M-V": -21.7, "PBE0-D3(BJ)": -21.5, "r²SCAN-D4": -22.1, "ωB97M(2)": -21.9, "CCSD(T)": -21.8}, "spread_across_methods_in_powers_of_ten": 0.5, "in_ωB97M-V": {"set_by": "the products' parting", "ΔH_kJ_per_mol": 473, "log10_of_the_prefactor_of_exp(−ΔH/RT)_per_s": 15.0}}}, "species": [{"species": "HfCl", "name": "hafnium monochloride", "formula": "ClHf", "spin": "doublet", "⟨S²⟩_in_ωB97M-V": 0.771, "spins_tried": ["doublet", "quartet"], "starts_relaxed": {"by the learned potential": 18, "by DFT, until clearly higher": 2}, "in_PBE0-D3(BJ)": {"bonds_to_the_centre": [{"ligand": "Cl", "count": 1, "distances_Å": {"Hf–Cl": 2.286}, "bond_order": 1.22, "relaxed_force_constant_N_per_m": 249, "ligand's_intrinsic_charge_e": -0.31}], "centre's_charge_e": {"intrinsic": 0.31, "Bader": 0.64}, "centre's_intrinsic_spin_population": 1.05, "dipole_moment_D": 1.56, "highest_filled_level_eV": -5.12, "orbital_gap_eV": 3.03, "zero_point_energy_kJ_per_mol": 2.3, "entropy_at_298_K_J_per_mol_K": 257, "strongest_harmonic_infrared_bands_[cm⁻¹,km/mol]": [[378, 24]], "atoms_Å": "Hf 0.000 0.000 0.000; Cl 0.050 0.831 2.130"}}, {"species": "Hf", "name": "hafnium atom", "formula": "Hf", "spin": "triplet", "⟨S²⟩_in_ωB97M-V": 2.003, "spins_tried": ["singlet", "triplet", "quintet"], "electronic_energies_of_other_low_spins_over_this_one_kJ_per_mol": {"broken-symmetry singlet (a mixture of spins, with ⟨S²⟩ = 1.00 in ωB97M-V)": {"ωB97M-V": 28.6, "PBE0-D3(BJ)": 30.5, "r²SCAN-D4": 19.1, "ωB97M(2)": 29.6}}, "in_PBE0-D3(BJ)": {"centre's_intrinsic_spin_population": 2.0, "dipole_moment_D": 0.0, "highest_filled_level_eV": -4.44, "orbital_gap_eV": 2.96, "zero_point_energy_kJ_per_mol": 0.0, "entropy_at_298_K_J_per_mol_K": 187, "atoms_Å": "Hf 0.000 0.000 0.000"}}, {"species": "Cl", "name": "chlorine atom", "formula": "Cl", "smiles": "[Cl]", "spin": "doublet", "⟨S²⟩_in_ωB97M-V": 0.752}], "notes_on_the_results": {"doubts": ["The DFT code warned of HfCl in r²SCAN-D4 (unstable start), so that method's value is less sure."]}, "run_times": ["search over shapes, conformers and spins, with the learned potential OrbMol-v2 (2 atoms): 13 s on 4 vCPUs (AMD EPYC).", "PBE0-D3(BJ) relaxations and vibrations, in the DFT code, 3 runs (1 to 2 atoms): 5 to 265 s each on 4 vCPUs (AMD EPYC, Intel Xeon).", "single points in four functionals, with PBE0's charges and bond orders, in the DFT code, 4 runs (1 to 2 atoms): 7 to 165 s each on 4 vCPUs (AMD EPYC, Intel Xeon).", "PBE0 single points without and with spin–orbit coupling, in the DFT code, 3 runs (1 to 2 atoms): 3 to 38 s each on 4 vCPUs (AMD EPYC).", "CCSD(T) in a triple-zeta basis, and MP2 in a quadruple-zeta one, in the DFT code (2 atoms): 48 s on 8 vCPUs (AMD EPYC).", "CCSD(T) in a triple-zeta basis, and MP2 in a quadruple-zeta one, in the DFT code, 2 runs (1 atoms): 4 to 37 s each on 4 vCPUs (AMD EPYC).", "PBE0-D3(BJ) single points of the two unrelaxed fragments, in the DFT code (1 atoms): 16 s on 4 vCPUs (AMD EPYC)."]}